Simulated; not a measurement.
{"formula": "C8H16BaN4O9S2", "space_group": "P-1", "property": "effective masses", "method": {"name": "r²SCAN+rVV10 without spin–orbit coupling or phonons, as the bare bands' conductivity masses, averaged over each edge's carriers at 300 K", "program": "The DFT code and BoltzTraP2 26.3.1"}, "notes": ["A carrier's mass is the harmonic mean over directions.", "The distance to the next band is the least at one k-point, among the states within 0.1 eV of the edge.", "A density-of-states mass gives the effective density of states at 300 K, and can lie under the conductivity mass where a band isn't parabolic.", "Values are capped at 50 mₑ. A heavier mass is only rough, and the interpolation's noise can make it far too light.", "Coordinates of k are in the reciprocal axes of the conventional cell.", "The remaining notes are on the crystal's structure and ground state.", "The gap in r²SCAN+rVV10 is typically 20 to 30% too narrow, by our tests."], "caution": "Some of these results are doubtful; see the notes after them.", "values": {"electron_mass_mₑ": 35, "electron_masses_by_direction_mₑ": {"at 16° from [01−1]": 23, "at 7° from [111]": 35, "at 18° from [1−10]": "over 50"}, "electron_mass_within_layers_mₑ": 36, "electron_density_of_states_mass_mₑ": 11, "effective_density_of_conduction_states_at_300_K_per_cm3": 9.3e+20, "conduction_bottom_at": "Γ", "distance_to_the_next_conduction_band_eV": 0.07, "hole_mass_mₑ": 7.7, "hole_masses_by_direction_mₑ": {"along [110]": 3.5, "at 10° from the normal to the ab plane": 18, "at 10° from [1−10]": 22}, "hole_mass_within_layers_mₑ": 9.9, "hole_density_of_states_mass_mₑ": 5.9, "effective_density_of_valence_states_at_300_K_per_cm3": 3.6e+20, "valence_top_at": "zone-boundary point k = (0, 0, 0.5)", "distance_to_the_next_valence_band_eV": 0.02}, "structure": {"cell": {"a": 8.973, "b": 9.438, "c": 10.09, "alpha": 102.54, "beta": 98.87, "gamma": 104.69}, "sites": [["Ba", "2i", 0.1981, 0.006, 0.1336], ["C", "2i", 0.1773, 0.7171, 0.3359], ["C", "2i", 0.1994, 0.0485, 0.7829], ["C", "2i", 0.219, 0.6231, 0.5398], ["C", "2i", 0.229, 0.118, 0.5672], ["C", "2i", 0.2915, 0.6579, 0.2868], ["C", "2i", 0.3305, -0.0043, 0.7817], ["C", "2i", 0.3686, 0.5796, 0.3619], ["C", "2i", 0.4118, 0.0032, 0.6751], ["O", "2i", 0.0459, 0.2421, 0.107], ["O", "2i", 0.1384, 0.4627, 0.9617], ["O", "2i", 0.0947, 0.7832, 0.2716], ["O", "2i", 0.1173, 0.0497, 0.8735], ["O", "2i", 0.308, 0.7775, 0.0131], ["O", "2i", 0.3884, 0.3853, 0.8734], ["O", "2i", 0.4302, 0.2554, 0.0979], ["O", "2i", 0.4683, 0.0414, 0.3348], ["O", "2i", 0.471, 0.5179, 0.3238], ["N", "2i", 0.1496, 0.7006, 0.464], ["N", "2i", 0.1577, 0.1134, 0.6756], ["N", "2i", 0.3301, 0.5688, 0.488], ["N", "2i", 0.3544, 0.0641, 0.5704], ["H", "2i", 0.0065, 0.7216, 0.8208], ["H", "2i", 0.0519, 0.4013, 0.8834], ["H", "2i", 0.0901, 0.3302, 0.0734], ["H", "2i", 0.0587, 0.1505, 0.6768], ["H", "2i", 0.0569, 0.7327, 0.4956], ["H", "2i", 0.2332, 0.4485, 0.9304], ["H", "2i", 0.2298, 0.6774, 0.9829], ["H", "2i", 0.3195, 0.6722, 0.1896], ["H", "2i", 0.3088, 0.3039, 0.8027], ["H", "2i", 0.3662, 0.9424, 0.8604], ["H", "2i", 0.391, 0.5177, 0.5484], ["H", "2i", 0.4121, 0.3039, 0.0229], ["H", "2i", 0.4078, 0.0625, 0.4857], ["H", "2i", 0.4544, 0.4325, 0.8153], ["H", "2i", 0.3911, 0.7658, -0.0368], ["H", "2i", 0.4566, 0.3367, 0.1837], ["S", "2i", 0.1708, 0.5944, 0.6876], ["S", "2i", 0.1664, 0.194, 0.4405]], "relaxed_in": "r²SCAN+rVV10", "starting_structure": "a measured one from the Crystallography Open Database"}, "ground_state": {"method": "r²SCAN+rVV10", "program": "dft", "energy_above_hull_meV_per_atom": 99, "magnetic_order": "none"}, "notes_on_the_results": {"notes": ["Electrons, whose edge lies at Γ: 23.1 mₑ at 16° from [01−1], 34.6 at 7° from [111] and 75 at 18° from [1−10], with a harmonic mean of 35.1. Within the layers the mass runs from 25.7 mₑ at 2° from c to 63 at 7° from a, with a harmonic mean of 36.5, or 33.9 with the heavier counted as 50. Their density-of-states mass, with all bands and valleys, is 11.1 mₑ. At the edge's own wavevector, the next band lies 0.18 eV higher. Among the states within 0.1 eV of the edge, that vertical distance falls to about 0.07 eV.", "The remaining notes are on the crystal's structure and ground state.", "The crystal's relaxation moved far from the starting structure.", "Its volume ends 6% smaller than in the measured structure from which it began. The calculation leaves out thermal and zero-point expansion."], "on_the_method": {"known_error": "We have no test on bands as narrow as its electrons' and holes', whose masses depend strongly on the functional, and whose real carriers often hop as small polarons."}}, "run_times": {"this_property": ["r²SCAN+rVV10 single point with band energies, 5 runs (80 atoms, 18 k-points): from 24 s (bands at 32 k-points) to 1.9 min (bands at 320 k-points) on 16 vCPUs, summing to 5.6 min.", "BoltzTraP2, band interpolation and Boltzmann transport (80 atoms, 9 bands, 306 irreducible k-points): 5 s on 4 vCPUs (AMD EPYC).", "Together these used 90 vCPU-minutes."]}}